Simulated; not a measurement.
{"formula": "C10H10Cl4N4Zn", "space_group": "C2/c", "property": "Bader charges", "method": {"name": "r²SCAN+rVV10, with Bader's analysis of the density", "program": "our DFT code", "known_error": "In our tests on over 100 crystals, our DFT code's and VASP's mean charges of an element differed by 0.01 e in the median, and by about 0.3 e at most, in perchlorates, where our DFT code's match a calculation with all the electrons."}, "notes": ["Sites are numbered by element in the order of the structure's list, and are given only where an element's atoms differ by 0.05 e or more.", "A Bader charge is not an oxidation state: in a salt it's usually smaller, and in an alloy it also counts how the atoms share the space.", "Our own script averages the atoms' charges, and gives any maximum of the density on a bond between two like atoms of a non-metal or metalloid to those atoms.", "The remaining notes are on the crystal's structure and ground state.", "In a crystal of molecules, the gap in r²SCAN+rVV10 was typically 35 to 45% narrower than by G₀W₀ in our tests."], "structure": {"cell": {"a": 10.183, "b": 9.779, "c": 14.569, "beta": 107.35}, "sites": [["Zn", "4e", 0, 0.1771, 0.25], ["C", "8f", 0.088, 0.0312, 0.9046], ["C", "8f", 0.1651, 0.0916, 0.9883], ["C", "8f", 0.1614, 0.4228, 0.5081], ["C", "8f", 0.2052, 0.465, 0.9641], ["C", "8f", 0.2472, 0.3713, 0.592], ["N", "8f", 0.1267, 0.0778, 0.3634], ["N", "8f", 0.1252, 0.4127, 0.8805], ["H", "8f", 0.0421, 0.4672, 0.8433], ["H", "8f", 0.0622, 0.3757, 0.4748], ["H", "8f", 0.1258, 0.178, 0.0185], ["H", "8f", 0.1668, 0.3453, 0.8443], ["H", "8f", 0.2177, 0.2841, 0.6269], ["Cl", "8f", 0.0729, 0.0941, 0.6559], ["Cl", "8f", 0.1382, 0.3116, 0.1915]], "relaxed_in": "r²SCAN+rVV10", "starting_structure": "a measured one from the Crystallography Open Database"}, "values": {"mean_charges_e": {"Zn": 1.21, "C": 0.34, "N": -1.31, "H": 0.24, "Cl": -0.46}, "charges_of_unlike_sites_e": {"C1": 0.63, "C2": 0.05, "C3": 0.0, "C4": 0.54, "C5": 0.5, "N1": -1.35, "N2": -1.27, "H1": 0.45, "H2": 0.1, "H3": 0.11, "H4": 0.46, "H5": 0.1, "Cl1": -0.22, "Cl2": -0.7}, "mean_basin_volumes_Å3": {"Zn": 11.4, "C": 9.6, "N": 15.4, "H": 5.2, "Cl": 30.4}}, "ground_state": {"method": "r²SCAN+rVV10", "program": "our DFT code", "energy_above_hull_meV_per_atom": 226, "magnetic_order": "none"}, "notes_on_the_results": {"notes": ["The remaining notes are on the crystal's structure and ground state.", "Its volume ends 5% smaller than in the measured structure from which it began. The calculation leaves out thermal and zero-point expansion."]}, "run_times": {"this_property": ["Our DFT code, r²SCAN+rVV10 single point with Bader charges (58 atoms, 72 k-points): 40 s on 16 vCPUs (Intel Xeon)."]}}